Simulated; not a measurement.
{"material": "amorphous SiO₂/largely crystalline HfO₂ with an oxide layer of 75% Dy and 25% Sn", "family": "dipole layers between amorphous silica and largely crystalline hafnia", "design": {"dopant": "Dy", "codopant": "Sn", "share": 25}, "added_cations_1e14_per_cm2": {"Dy": 5.44, "Sn": 1.81}, "method": "Learned potentials made this structure. NEP89 quenched the two films, and PET-MAD relaxed them, and then, with every mass set to 25 u, melted the middle of the stack at 5000 K, held it at 3200 K for 4.5 ps, cooled it to 1400 K in 9 ps and then to 100 K, and relaxed it. r²SCAN in our DFT code at 500 eV (PAW, Γ point, dipole correction) then relaxed it for up to 12 steps, towards 0.12 eV/Å. Atoms tagged 0 stayed where the potentials put them, and those tagged 2 moved as one body. The undoped stacks' and crystalline oxides' values were calculated beforehand in our DFT code, with the same PAW files. A threshold shift is the vacuum step of a blank, which is the same stack with a layer of HfO₂, less this stack's. The learned potential is poor for open 4f shells, so it melted Y in place of Dy, and only the DFT relaxation tells the two apart. There Dy is trivalent, with its 4f electrons held in the core, so their levels are left out of the gap.", "check_against_measurements": "This method missed its check: for six elements, differences between mean shifts were 0.32 V off, where 0.25 was allowed and predicting no change gives 0.44. That supports a large change's direction, and not its size. The other quantities are unchecked. Measured with Dy alone, in other stacks: about −0.25 V from a 1 nm cap, of which an unknown share reached the interface (Van Elshocht et al., Journal of Vacuum Science and Technology B 27, 209, 2009). No measured shift was compared for Sn.", "limits": "There is no silicon channel, gate metal or fixed charge, and the layer was put at the interface by hand. The potentials have no explicit long-range electrostatics. PET-MAD's energies favour large dipoles more than r²SCAN's do, so it probably exaggerates differences between layers. The slab's free faces can set its gap. The melt's height is fixed by an assumed volume for each oxide, which the added thickness mostly repeats.", "note": "This is one small glass. Its step scatters from glass to glass by 0.6 to 1.2 V, depending on the layer, so only the mean of many is a prediction. A state's shares are as our DFT code divides it among the atoms, and another division would give other shares.", "caution": "Some of these results are doubtful; see the notes after them.", "zero_of_the_shifts": "The blank only adds HfO₂ to HfO₂, which should shift nothing, yet its vacuum step lies 0.26 ± 0.05 V from that of the stack with no layer, for an unknown cause. So the zero of these shifts is unsure by about that much, and those from the blank were mostly more negative than the measured ones. This layer's mean shift is negative from the blank and positive from the stack with no layer, so the calculation doesn't show which way it moves a threshold.", "threshold_shift_of_all_cells_V": {"mean": -0.245, "standard_error": 0.073, "cells": 123, "mean_from_the_stack_with_no_layer": 0.01}, "r2SCAN": {"vacuum_step_hafnia_less_silica_eV": -0.192, "slab_gap_eV": 3.56, "highest_filled_state_shares": {"O": 0.95, "Si": 0.0, "Hf": 0.05, "Dy": 0.0, "Sn": 0.0}, "lowest_empty_state_shares": {"O": 0.61, "Si": 0.03, "Hf": 0.11, "Dy": 0.07, "Sn": 0.18}, "threshold_shift_V": -1.714, "largest_force_left_eV_per_angstrom": 0.052, "dopants": {"Dy": {"effective_coordination_number": 5.09, "oxygen_bond_angstrom": 2.258, "share_of_its_oxygens_on_Si": 0.5, "share_of_its_oxygens_on_Hf": 0.7}, "Sn": {"effective_coordination_number": 5.36, "oxygen_bond_angstrom": 2.039, "share_of_its_oxygens_on_Si": 0.18, "share_of_its_oxygens_on_Hf": 0.82}}, "Si_O_Si_bridges": 41, "oxygens_on_one_Si": 14, "O_O_bonds": 0}, "structure_from_the_learned_potentials": {"cell_angstrom": [10.5, 10.5, 29.0], "elements": "O O O O O Si O Si O O O O Si O Si O Si O Si O O O O Si O Si Si Si O Si O O O Si O Si Si O Si Si O O Si O O Si O Si O O O O O O O Si Si O O O O Si O O O O O O Si O O Si O Hf O O O O Hf Hf O O Hf O O Hf O O Hf O Hf O O O O O Hf O Hf O O O O O O O Hf O O O Hf Hf Hf O O Hf O Hf Hf O O O Hf Hf Hf O O O O O O Hf Hf Hf O O Hf O O O O O O Hf O Dy Dy O O Dy Dy O O Sn O O Sn Dy O O O O O Dy O", "tags": "000101110101011001100000000101101110000000101101110011000101111110111101122221211211221121212222121122221221211221121212221111222112111211111212111111111111111111111", "positions_angstrom": [[1.98, 3.914, 7.817], [7.871, 2.614, 7.934], [5.545, 5.747, 6.438], [8.209, 9.972, 11.944], [4.013, 0.08, 5.858], [1.896, 1.176, 12.045], [5.187, 5.915, 9.792], [2.166, 5.421, 10.957], [9.98, 6.447, 5.057], [0.032, 3.601, 15.398], [4.756, 4.007, 8.206], [5.839, 0.418, 11.05], [0.583, 4.335, 8.546], [7.36, 9.653, 9.419], [4.344, 10.386, 11.469], [0.914, 9.46, 8.796], [7.845, 2.907, 6.319], [1.52, 10.259, 12.844], [2.075, 10.494, 9.408], [8.814, 4.104, 5.798], [8.344, 1.584, 5.484], [6.611, 7.559, 8.116], [1.002, 4.284, 5.403], [5.262, 9.753, 6.474], [1.362, 9.98, 6.282], [8.335, 0.04, 6.006], [10.143, 5.045, 5.897], [3.261, 6.453, 15.976], [5.351, 8.254, 5.851], [6.741, 2.405, 13.816], [6.923, 7.458, 18.223], [2.798, 0.661, 8.11], [1.755, 5.596, 12.514], [6.287, 6.436, 13.256], [7.554, 2.871, 12.506], [9.176, 7.733, 5.695], [5.084, 4.227, 6.637], [10.095, 8.07, 6.992], [2.203, 3.553, 6.228], [0.196, 9.522, 7.347], [6.27, 3.27, 6.069], [4.989, 9.603, 8.062], [7.45, 0.151, 10.698], [9.394, 0.018, 7.261], [8.34, 1.41, 10.174], [4.74, 4.359, 9.77], [2.123, 1.965, 5.924], [4.612, 6.982, 10.823], [6.888, 7.909, 13.64], [3.302, 4.311, 10.547], [6.756, 10.362, 6.346], [8.835, 9.25, 5.077], [5.329, 8.342, 10.361], [4.247, 9.419, 12.77], [10.26, 2.956, 8.719], [2.582, 0.539, 6.511], [6.294, 7.138, 6.568], [3.278, 9.837, 10.31], [7.734, 7.048, 5.887], [4.883, 6.657, 12.387], [8.361, 3.991, 10.26], [7.218, 4.036, 11.426], [7.141, 5.465, 12.224], [2.95, 6.937, 10.765], [1.403, 1.03, 10.48], [10.331, 5.324, 7.499], [1.389, 2.437, 12.844], [0.938, 5.15, 9.926], [8.73, 2.71, 9.294], [5.829, 3.597, 10.683], [3.7, 4.014, 5.82], [6.076, 8.801, 8.98], [5.795, 4.39, 17.553], [1.767, 7.313, 22.416], [5.265, 0.63, 23.943], [0.017, 0.943, 22.117], [5.264, 3.437, 23.881], [3.456, 1.579, 18.381], [8.768, 2.063, 22.411], [8.006, 9.757, 13.901], [8.96, 6.226, 16.692], [1.765, 0.63, 23.938], [3.362, 3.148, 19.706], [8.699, 9.866, 19.453], [5.268, 8.69, 23.889], [5.268, 7.314, 22.42], [6.024, 5.762, 14.714], [1.987, 7.582, 20.212], [3.518, 9.978, 23.515], [3.762, 5.142, 19.459], [0.019, 9.98, 23.513], [7.287, 3.092, 15.185], [3.516, 0.944, 22.123], [8.767, 5.878, 23.941], [5.262, 5.876, 23.943], [7.021, 8.722, 21.938], [1.8, 0.484, 17.754], [0.017, 6.196, 22.121], [10.236, 7.709, 16.264], [5.107, 7.529, 20.174], [1.765, 5.876, 23.936], [3.516, 6.197, 22.121], [1.763, 3.437, 23.876], [7.016, 6.198, 22.128], [8.501, 8.641, 15.576], [3.51, 3.466, 21.926], [0.014, 4.726, 23.505], [5.286, 2.499, 20.203], [0.016, 8.717, 21.935], [8.8, 3.802, 18.224], [0.054, 3.148, 19.524], [3.513, 4.727, 23.507], [5.266, 2.062, 22.414], [10.386, 5.196, 19.604], [0.652, 8.264, 14.395], [7.018, 9.98, 23.519], [4.781, 2.01, 16.218], [1.766, 2.062, 22.407], [7.071, 8.81, 19.819], [1.77, 8.688, 23.884], [8.765, 3.438, 23.879], [0.012, 3.468, 21.922], [5.224, 0.645, 17.748], [5.33, 3.889, 15.725], [10.361, 8.89, 19.831], [0.517, 9.632, 16.73], [7.015, 3.471, 21.928], [7.017, 0.948, 22.129], [8.768, 8.689, 23.893], [0.196, 1.726, 17.961], [6.911, 1.655, 18.048], [7.015, 4.728, 23.512], [7.147, 3.064, 19.496], [3.476, 8.998, 19.79], [8.713, 7.429, 20.31], [8.772, 0.631, 23.94], [8.774, 5.928, 18.667], [1.704, 2.211, 20.391], [6.691, 0.76, 13.962], [8.79, 2.279, 20.32], [10.405, 7.556, 18.331], [3.525, 8.72, 21.933], [1.789, 3.847, 18.546], [8.768, 7.316, 22.421], [3.559, 1.225, 12.057], [1.733, 5.966, 18.709], [9.132, 2.522, 16.458], [1.708, 6.56, 16.512], [7.086, 5.156, 19.628], [6.421, 7.76, 16.038], [2.467, 7.952, 13.033], [5.598, 9.856, 16.156], [1.524, 10.042, 19.577], [0.751, 10.28, 14.764], [2.332, 0.702, 15.568], [9.44, 0.546, 14.578], [5.425, 5.977, 18.804], [1.607, 4.022, 14.238], [3.523, 7.493, 14.786], [3.448, 4.859, 15.492], [5.449, 10.012, 19.533], [3.413, 9.565, 17.917], [4.39, 6.795, 17.141], [4.411, 0.612, 14.573], [5.17, 2.817, 13.811]]}, "structure_after_r2SCAN": {"cell_angstrom": [10.5, 10.5, 29.0], "elements": "O O O O O Si O Si O O O O Si O Si O Si O Si O O O O Si O Si Si Si O Si O O O Si O Si Si O Si Si O O Si O O Si O Si O O O O O O O Si Si O O O O Si O O O O O O Si O O Si O Hf O O O O Hf Hf O O Hf O O Hf O O Hf O Hf O O O O O Hf O Hf O O O O O O O Hf O O O Hf Hf Hf O O Hf O Hf Hf O O O Hf Hf Hf O O O O O O Hf Hf Hf O O Hf O O O O O O Hf O Dy Dy O O Dy Dy O O Sn O O Sn Dy O O O O O Dy O", "tags": "000101110101011001100000000101101110000000101101110011000101111110111101122221211211221121212222121122221221211221121212221111222112111211111212111111111111111111111", "positions_angstrom": [[1.98, 3.914, 7.817], [7.871, 2.614, 7.934], [5.545, 5.747, 6.438], [8.179, 9.932, 11.878], [4.013, 0.08, 5.858], [1.889, 1.196, 11.969], [5.158, 5.938, 9.725], [2.155, 5.442, 10.921], [9.98, 6.447, 5.057], [-0.151, 3.581, 15.217], [4.756, 4.007, 8.206], [5.827, 0.416, 10.96], [0.583, 4.335, 8.546], [7.377, 9.66, 9.36], [4.34, 10.362, 11.388], [0.914, 9.46, 8.796], [7.845, 2.907, 6.319], [1.504, 10.28, 12.751], [2.066, 10.488, 9.387], [8.814, 4.104, 5.798], [8.344, 1.584, 5.484], [6.611, 7.559, 8.116], [1.002, 4.284, 5.403], [5.262, 9.753, 6.474], [1.362, 9.98, 6.282], [8.335, 0.04, 6.006], [10.143, 5.045, 5.897], [3.136, 6.422, 15.78], [5.351, 8.254, 5.851], [6.62, 2.389, 13.675], [6.764, 7.361, 18.0], [2.798, 0.661, 8.11], [1.713, 5.645, 12.457], [6.244, 6.407, 13.164], [7.526, 2.851, 12.426], [9.176, 7.733, 5.695], [5.084, 4.227, 6.637], [10.095, 8.07, 6.992], [2.203, 3.553, 6.228], [0.196, 9.522, 7.347], [6.27, 3.27, 6.069], [4.989, 9.603, 8.062], [7.449, 0.148, 10.646], [9.394, 0.018, 7.261], [8.356, 1.406, 10.154], [4.728, 4.382, 9.757], [2.123, 1.965, 5.924], [4.582, 6.995, 10.763], [6.827, 7.881, 13.527], [3.29, 4.33, 10.528], [6.756, 10.362, 6.346], [8.835, 9.25, 5.077], [5.334, 8.351, 10.343], [4.222, 9.394, 12.677], [10.26, 2.956, 8.719], [2.582, 0.539, 6.511], [6.294, 7.138, 6.568], [3.253, 9.798, 10.262], [7.734, 7.048, 5.887], [4.842, 6.606, 12.303], [8.37, 4.003, 10.223], [7.219, 4.04, 11.374], [7.148, 5.466, 12.159], [2.923, 6.953, 10.681], [1.396, 1.055, 10.411], [10.331, 5.324, 7.499], [1.386, 2.467, 12.744], [0.92, 5.162, 9.907], [8.737, 2.709, 9.286], [5.828, 3.618, 10.636], [3.7, 4.014, 5.82], [6.085, 8.807, 8.968], [5.609, 4.256, 17.428], [1.571, 7.205, 22.16], [5.069, 0.522, 23.688], [-0.179, 0.835, 21.862], [5.068, 3.329, 23.626], [3.296, 1.502, 18.151], [8.572, 1.954, 22.155], [7.872, 9.761, 13.825], [8.78, 6.183, 16.42], [1.569, 0.522, 23.683], [3.18, 3.069, 19.471], [8.541, 9.757, 19.226], [5.072, 8.582, 23.634], [5.072, 7.206, 22.164], [5.931, 5.741, 14.608], [1.776, 7.479, 19.958], [3.322, 9.87, 23.259], [3.575, 5.054, 19.226], [-0.177, 9.872, 23.258], [7.141, 3.07, 15.05], [3.32, 0.836, 21.868], [8.571, 5.769, 23.685], [5.066, 5.768, 23.688], [6.825, 8.614, 21.683], [1.634, 0.434, 17.582], [-0.179, 6.088, 21.866], [10.066, 7.655, 16.038], [4.936, 7.428, 19.946], [1.569, 5.768, 23.681], [3.32, 6.089, 21.865], [1.567, 3.329, 23.62], [6.82, 6.09, 21.872], [8.347, 8.677, 15.491], [3.314, 3.358, 21.67], [-0.182, 4.618, 23.25], [5.104, 2.386, 19.941], [-0.18, 8.609, 21.68], [8.613, 3.736, 17.969], [-0.133, 3.066, 19.292], [3.317, 4.619, 23.252], [5.07, 1.954, 22.159], [10.219, 5.11, 19.336], [0.495, 8.256, 14.171], [6.822, 9.872, 23.264], [4.634, 1.985, 16.025], [1.57, 1.954, 22.152], [6.915, 8.719, 19.592], [1.574, 8.58, 23.629], [8.57, 3.33, 23.624], [-0.184, 3.36, 21.667], [5.068, 0.588, 17.549], [5.204, 3.852, 15.567], [10.199, 8.766, 19.596], [0.4, 9.552, 16.542], [6.819, 3.363, 21.673], [6.821, 0.839, 21.874], [8.572, 8.581, 23.637], [0.004, 1.636, 17.737], [6.768, 1.557, 17.808], [6.819, 4.619, 23.257], [6.958, 2.99, 19.25], [3.285, 8.9, 19.551], [8.545, 7.325, 20.053], [8.576, 0.523, 23.685], [8.601, 5.838, 18.396], [1.516, 2.111, 20.126], [6.558, 0.756, 13.819], [8.601, 2.2, 20.06], [10.241, 7.45, 18.073], [3.33, 8.612, 21.678], [1.613, 3.743, 18.286], [8.572, 7.208, 22.165], [3.55, 1.207, 11.962], [1.556, 5.866, 18.44], [8.983, 2.423, 16.243], [1.557, 6.478, 16.236], [6.93, 5.081, 19.406], [6.241, 7.75, 15.876], [2.373, 7.978, 12.907], [5.437, 9.829, 15.932], [1.351, 9.942, 19.367], [0.626, 10.254, 14.619], [2.186, 0.699, 15.416], [9.329, 0.55, 14.438], [5.253, 5.889, 18.616], [1.475, 4.051, 14.151], [3.442, 7.5, 14.636], [3.345, 4.837, 15.3], [5.284, 9.899, 19.285], [3.236, 9.483, 17.688], [4.227, 6.733, 16.976], [4.249, 0.62, 14.401], [5.064, 2.83, 13.624]]}, "notes_on_the_results": {"known_limit": "Where our DFT code holds a lanthanide's 4f shell in the core, it uses pslibrary's PAW files with an added f projector. That projector was set by agreement with VASP, so a repeat in VASP isn't wholly independent. "}, "run_times": ["melt and quench of 2 cells with the learned potential PET-MAD, 64 runs (165 atoms): 2,145 to 5,283 s each on 4 vCPUs (AMD EPYC, Intel Xeon).", "r²SCAN relaxation in our DFT code, 126 runs (165 atoms): 118 to 1,327 s each on 16 vCPUs (AMD EPYC, Intel Xeon).", "HSE06 single point in our DFT code, 4 runs (165 atoms): 868 to 1,175 s each on 16 vCPUs (AMD EPYC, Intel Xeon)."]}